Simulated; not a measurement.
{"material": "amorphous SiO₂/largely crystalline HfO₂ with an oxide layer of 75% Zr and 25% Na", "family": "dipole layers between amorphous silica and largely crystalline hafnia", "design": {"dopant": "Zr", "codopant": "Na", "share": 25}, "added_cations_1e14_per_cm2": {"Na": 1.81, "Zr": 5.44}, "method": "Learned potentials made this structure. NEP89 quenched the two films, and PET-MAD relaxed them, and then, with every mass set to 25 u, melted the middle of the stack at 5000 K, held it at 3200 K for 4.5 ps, cooled it to 1400 K in 9 ps and then to 100 K, and relaxed it. r²SCAN at 500 eV (PAW, Γ point, dipole correction) then relaxed it for up to 12 steps, towards 0.12 eV/Å. Atoms tagged 0 stayed where the potentials put them, and those tagged 2 moved as one body. The undoped stacks' and crystalline oxides' values were calculated beforehand in the DFT code, with the same PAW files. A threshold shift is the vacuum step of a blank, which is the same stack with a layer of HfO₂, less this stack's.", "check_against_measurements": "This method missed its check: for six elements, differences between mean shifts were 0.32 V off, where 0.25 was allowed and predicting no change gives 0.44. That supports a large change's direction, and not its size. The other quantities are unchecked. No measured shift was compared for Na. No measured shift was compared for Zr.", "limits": "There is no silicon channel, gate metal or fixed charge, and the layer was put at the interface by hand. The potentials have no explicit long-range electrostatics. PET-MAD's energies favour large dipoles more than r²SCAN's do, so it probably exaggerates differences between layers. The slab's free faces can set its gap. The melt's height is fixed by an assumed volume for each oxide, which the added thickness mostly repeats.", "note": "This is one small glass. Its step scatters from glass to glass by 0.6 to 1.2 V, depending on the layer, so only the mean of many is a prediction. A state's shares are as the DFT code divides it among the atoms, and another division would give other shares.", "zero_of_the_shifts": "The blank only adds HfO₂ to HfO₂, which should shift nothing, yet its vacuum step lies 0.26 ± 0.05 V from that of the stack with no layer, for an unknown cause. So the zero of these shifts is unsure by about that much, and those from the blank were mostly more negative than the measured ones.", "threshold_shift_of_all_cells_V": {"mean": -0.462, "standard_error": 0.076, "cells": 128, "mean_from_the_stack_with_no_layer": -0.198}, "r2SCAN": {"vacuum_step_hafnia_less_silica_eV": -1.105, "slab_gap_eV": 3.862, "highest_filled_state_shares": {"Si": 0.01, "O": 0.95, "Hf": 0.02, "Na": 0.0, "Zr": 0.02}, "lowest_empty_state_shares": {"Si": 0.0, "O": 0.43, "Hf": 0.48, "Na": 0.0, "Zr": 0.08}, "threshold_shift_V": -0.299, "largest_force_left_eV_per_angstrom": 0.114, "dopants": {"Na": {"effective_coordination_number": 5.13, "oxygen_bond_angstrom": 2.345, "share_of_its_oxygens_on_Si": 0.91, "share_of_its_oxygens_on_Hf": 0.0}, "Zr": {"effective_coordination_number": 5.11, "oxygen_bond_angstrom": 2.09, "share_of_its_oxygens_on_Si": 0.52, "share_of_its_oxygens_on_Hf": 0.4}}, "Si_O_Si_bridges": 41, "oxygens_on_one_Si": 14, "O_O_bonds": 0}, "structure_from_the_learned_potentials": {"cell_angstrom": [10.5, 10.5, 29.0], "elements": "Si O Si O O Si Si O Si O O O O Si O Si O O O O Si O Si O O Si Si Si O O O O Si O O Si O O O Si O O O Si O Si O O O O O O O Si Si O O O O O O O Si Si Si O Si O O Si O O O Hf O O O Hf Hf O Hf O O O O O O O O O O Hf O O O Hf O O O Hf O O O O O Hf O O O Hf O Hf O Hf Hf O Hf O O O O O Hf Hf O Hf Hf O O O Hf O Hf Hf O O Hf O O O Hf O Hf Hf O O Na Zr O Zr Na O Zr Zr O O O O O O Zr Zr O O O", "tags": "000011000110111111111010000111101010110101001101010011001110000000001100122111212212122122211111112122112221221221221211122211112212211221222111111111111111111111111", "positions_angstrom": [[4.75, 7.036, 8.702], [2.42, 5.132, 5.956], [0.911, 1.338, 6.221], [9.968, 1.146, 5.452], [8.2, 2.037, 11.911], [7.201, 5.537, 9.302], [4.015, 5.354, 6.334], [6.361, 6.863, 8.912], [9.177, 10.267, 5.885], [10.18, 7.345, 9.812], [5.845, 0.602, 11.957], [8.077, 5.046, 8.055], [3.215, 1.286, 12.129], [4.362, 0.53, 11.259], [5.97, 4.581, 9.692], [8.599, 9.717, 14.061], [3.27, 4.343, 10.292], [10.016, 6.29, 12.25], [4.557, 0.931, 9.638], [1.864, 8.82, 9.788], [1.982, 4.882, 9.353], [4.184, 5.686, 7.943], [3.047, 8.294, 10.844], [8.884, 2.545, 8.167], [4.571, 6.675, 5.546], [6.017, 2.934, 6.309], [1.333, 4.062, 6.55], [6.703, 1.816, 11.317], [2.342, 7.714, 12.142], [5.222, 4.981, 14.594], [4.009, 9.481, 11.24], [9.097, 10.41, 7.525], [1.59, 4.604, 14.806], [2.568, 8.235, 5.565], [5.545, 2.984, 11.472], [8.727, 3.839, 7.194], [8.961, 10.106, 12.455], [7.044, 1.381, 9.773], [7.56, 3.459, 6.104], [9.907, 5.966, 10.685], [10.188, 4.301, 6.557], [7.243, 6.01, 13.372], [1.618, 2.688, 5.715], [0.97, 7.788, 8.918], [1.867, 6.408, 8.842], [9.472, 0.991, 11.683], [4.386, 8.223, 7.642], [0.352, 1.433, 12.383], [6.209, 0.022, 7.561], [9.74, 0.809, 10.032], [0.701, 8.116, 7.383], [10.209, 9.089, 5.365], [0.575, 4.818, 10.291], [4.88, 4.34, 10.857], [6.171, 10.5, 5.931], [0.667, 1.459, 7.821], [8.342, 5.603, 10.454], [4.947, 5.465, 11.989], [4.024, 7.233, 10.098], [5.818, 1.536, 5.47], [7.659, 10.104, 5.355], [1.819, 3.884, 8.072], [4.148, 8.184, 6.019], [5.887, 1.155, 8.671], [1.2, 8.951, 6.079], [4.926, 4.071, 5.917], [9.696, 1.158, 8.411], [5.078, 9.391, 5.43], [3.907, 2.401, 17.915], [5.605, 5.977, 13.384], [1.77, 10.483, 6.091], [5.759, 2.565, 7.88], [6.786, 8.042, 19.915], [4.292, 2.486, 23.22], [0.292, 9.49, 21.632], [9.551, 4.499, 19.196], [1.849, 0.787, 15.898], [5.223, 9.49, 19.437], [6.958, 7.736, 22.118], [10.476, 5.035, 14.789], [4.294, 5.985, 23.219], [3.149, 0.737, 23.642], [5.018, 7.46, 13.757], [5.591, 7.735, 23.59], [1.7, 7.978, 15.893], [0.294, 5.988, 21.632], [5.542, 9.489, 21.634], [9.146, 9.596, 17.824], [0.339, 4.236, 23.587], [8.068, 2.486, 21.829], [8.07, 5.986, 21.827], [7.875, 4.013, 18.123], [4.266, 7.431, 16.243], [6.63, 2.354, 18.021], [2.142, 4.325, 16.28], [5.293, 5.794, 19.535], [6.531, 9.66, 17.783], [3.938, 9.678, 17.688], [8.398, 4.236, 23.64], [0.409, 6.042, 19.553], [5.539, 2.487, 21.633], [3.15, 7.737, 23.641], [1.791, 3.17, 13.986], [1.387, 7.866, 20.046], [0.289, 2.485, 21.629], [9.543, 2.485, 23.217], [3.147, 4.237, 23.645], [1.428, 0.658, 19.907], [5.589, 4.235, 23.589], [9.546, 9.485, 23.22], [9.402, 0.692, 19.83], [9.543, 5.985, 23.217], [0.342, 0.737, 23.589], [2.73, 4.105, 18.124], [1.707, 4.236, 22.116], [2.82, 9.487, 21.83], [2.666, 0.8, 18.183], [5.542, 5.986, 21.632], [6.665, 0.669, 19.978], [9.535, 7.47, 19.06], [4.111, 4.171, 19.863], [8.4, 0.738, 23.644], [4.294, 9.487, 23.219], [6.957, 0.736, 22.119], [1.398, 2.455, 18.095], [0.069, 9.453, 19.489], [7.765, 7.938, 18.128], [7.62, 4.678, 16.283], [2.817, 2.487, 21.831], [2.821, 5.985, 21.83], [5.232, 2.441, 19.514], [5.59, 0.738, 23.591], [1.706, 0.736, 22.115], [2.846, 7.857, 17.637], [6.699, 4.11, 19.949], [8.069, 9.487, 21.836], [1.708, 7.736, 22.116], [4.1, 0.681, 19.742], [8.4, 7.734, 23.644], [0.341, 7.738, 23.588], [6.956, 4.236, 22.116], [1.438, 4.197, 19.973], [7.965, 0.742, 18.398], [0.032, 2.526, 19.485], [6.957, 6.014, 18.337], [6.989, 7.525, 16.235], [0.221, 8.58, 12.164], [1.956, 1.132, 13.748], [9.467, 0.144, 15.058], [2.907, 7.836, 14.16], [1.594, 3.324, 11.77], [9.278, 8.199, 14.281], [5.506, 9.05, 15.578], [9.093, 6.221, 14.03], [9.131, 2.352, 17.958], [1.909, 6.107, 18.218], [4.577, 5.169, 17.676], [4.276, 7.599, 19.243], [1.362, 9.648, 13.894], [3.953, 9.682, 14.637], [5.888, 5.757, 16.276], [0.612, 9.746, 15.841], [2.368, 5.88, 14.15], [1.358, 9.513, 17.898], [7.046, 9.746, 14.465]]}, "structure_after_r2SCAN": {"cell_angstrom": [10.5, 10.5, 29.0], "elements": "Si O Si O O Si Si O Si O O O O Si O Si O O O O Si O Si O O Si Si Si O O O O Si O O Si O O O Si O O O Si O Si O O O O O O O Si Si O O O O O O O Si Si Si O Si O O Si O O O Hf O O O Hf Hf O Hf O O O O O O O O O O Hf O O O Hf O O O Hf O O O O O Hf O O O Hf O Hf O Hf Hf O Hf O O O O O Hf Hf O Hf Hf O O O Hf O Hf Hf O O Hf O O O Hf O Hf Hf O O Na Zr O Zr Na O Zr Zr O O O O O O Zr Zr O O O", "tags": "000011000110111111111010000111101010110101001101010011001110000000001100122111212212122122211111112122112221221221221211122211112212211221222111111111111111111111111", "positions_angstrom": [[4.75, 7.036, 8.702], [2.42, 5.132, 5.956], [0.911, 1.338, 6.221], [9.968, 1.146, 5.452], [8.194, 2.013, 11.913], [7.204, 5.533, 9.297], [4.015, 5.354, 6.334], [6.361, 6.863, 8.912], [9.177, 10.267, 5.885], [10.215, 7.349, 9.864], [5.827, 0.606, 11.922], [8.077, 5.046, 8.055], [3.199, 1.312, 11.987], [4.36, 0.518, 11.204], [5.985, 4.536, 9.617], [8.5, 9.714, 13.953], [3.267, 4.304, 10.232], [9.943, 6.277, 12.307], [4.55, 0.91, 9.595], [1.89, 8.878, 9.676], [1.963, 4.889, 9.351], [4.184, 5.686, 7.943], [3.02, 8.333, 10.76], [8.884, 2.545, 8.167], [4.571, 6.675, 5.546], [6.017, 2.934, 6.309], [1.333, 4.062, 6.55], [6.699, 1.821, 11.312], [2.238, 7.734, 11.997], [5.29, 4.956, 14.339], [4.008, 9.47, 11.227], [9.097, 10.41, 7.525], [1.603, 4.579, 14.519], [2.568, 8.235, 5.565], [5.557, 3.003, 11.454], [8.727, 3.839, 7.194], [8.885, 10.031, 12.344], [7.04, 1.383, 9.77], [7.56, 3.459, 6.104], [9.897, 5.965, 10.748], [10.188, 4.301, 6.557], [7.24, 6.148, 13.152], [1.618, 2.688, 5.715], [0.97, 7.788, 8.918], [1.864, 6.41, 8.831], [9.436, 0.939, 11.648], [4.386, 8.223, 7.642], [0.33, 1.347, 12.318], [6.209, 0.022, 7.561], [9.714, 0.783, 10.008], [0.701, 8.116, 7.383], [10.209, 9.089, 5.365], [0.57, 4.825, 10.301], [4.875, 4.312, 10.764], [6.171, 10.5, 5.931], [0.667, 1.459, 7.821], [8.342, 5.598, 10.441], [4.948, 5.523, 11.796], [4.004, 7.252, 10.073], [5.818, 1.536, 5.47], [7.659, 10.104, 5.355], [1.819, 3.884, 8.072], [4.148, 8.184, 6.019], [5.887, 1.155, 8.671], [1.2, 8.951, 6.079], [4.926, 4.071, 5.917], [9.696, 1.158, 8.411], [5.078, 9.391, 5.43], [3.883, 2.456, 17.553], [5.624, 6.029, 13.159], [1.77, 10.483, 6.091], [5.759, 2.565, 7.88], [6.75, 8.113, 19.538], [4.239, 2.567, 22.835], [0.238, 9.571, 21.246], [9.492, 4.594, 18.786], [1.77, 0.76, 15.706], [5.178, 9.594, 19.079], [6.905, 7.817, 21.732], [10.512, 5.004, 14.658], [4.241, 6.066, 22.834], [3.096, 0.818, 23.256], [4.968, 7.457, 13.622], [5.538, 7.816, 23.204], [1.597, 7.936, 15.674], [0.241, 6.069, 21.246], [5.489, 9.57, 21.248], [9.116, 9.672, 17.465], [0.286, 4.317, 23.201], [8.015, 2.567, 21.443], [8.017, 6.068, 21.441], [7.882, 4.154, 17.648], [4.156, 7.502, 15.991], [6.617, 2.504, 17.575], [2.263, 4.336, 15.952], [5.272, 5.858, 19.175], [6.493, 9.788, 17.443], [3.911, 9.75, 17.315], [8.345, 4.318, 23.254], [0.348, 6.109, 19.181], [5.486, 2.569, 21.248], [3.097, 7.818, 23.256], [1.797, 3.14, 13.734], [1.361, 7.938, 19.642], [0.236, 2.566, 21.243], [9.49, 2.566, 22.831], [3.094, 4.318, 23.259], [1.362, 0.736, 19.531], [5.536, 4.316, 23.204], [9.493, 9.566, 22.834], [9.34, 0.801, 19.425], [9.49, 6.066, 22.831], [0.289, 0.818, 23.203], [2.706, 4.162, 17.804], [1.654, 4.318, 21.73], [2.767, 9.568, 21.444], [2.607, 0.88, 17.798], [5.489, 6.067, 21.247], [6.633, 0.796, 19.574], [9.491, 7.54, 18.678], [4.087, 4.24, 19.522], [8.347, 0.819, 23.258], [4.241, 9.568, 22.833], [6.904, 0.818, 21.733], [1.359, 2.539, 17.74], [0.002, 9.54, 19.142], [7.717, 8.04, 17.769], [7.843, 5.08, 15.814], [2.764, 2.568, 21.445], [2.768, 6.066, 21.444], [5.224, 2.525, 19.116], [5.537, 0.819, 23.205], [1.653, 0.817, 21.729], [2.731, 7.926, 17.421], [6.688, 4.202, 19.539], [8.016, 9.568, 21.45], [1.656, 7.818, 21.73], [4.066, 0.764, 19.378], [8.347, 7.815, 23.258], [0.288, 7.819, 23.202], [6.903, 4.318, 21.73], [1.365, 4.268, 19.613], [7.934, 0.865, 17.977], [-0.021, 2.615, 19.102], [6.9, 6.093, 17.917], [6.853, 7.699, 15.942], [0.095, 8.51, 12.077], [1.982, 1.077, 13.628], [9.366, 0.224, 14.876], [2.822, 7.808, 13.975], [1.594, 3.075, 11.503], [9.208, 8.231, 14.346], [5.361, 9.213, 15.369], [8.963, 6.143, 14.158], [9.108, 2.468, 17.54], [1.864, 6.131, 17.876], [4.553, 5.227, 17.342], [4.243, 7.682, 18.919], [1.251, 9.62, 13.726], [3.831, 9.785, 14.336], [5.752, 5.969, 15.941], [0.456, 9.682, 15.598], [2.375, 5.86, 13.866], [1.316, 9.55, 17.601], [6.939, 9.842, 14.292]]}, "run_times": ["melt and quench of 2 cells with the learned potential PET-MAD, 64 runs (165 atoms): 2,110 to 6,546 s each on 4 vCPUs (AMD EPYC, Intel Xeon).", "r²SCAN relaxation, 128 runs (165 atoms): 109 to 1,124 s each on 16 vCPUs (AMD EPYC, Intel Xeon).", "HSE06 single point, 4 runs (165 atoms): 453 to 757 s each on 16 vCPUs (AMD EPYC)."]}